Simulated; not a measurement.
{"formula": "Cs2PaI4Br2", "space_group": "C2/m", "property": "Bader charges", "method": {"name": "r²SCAN+rVV10, with Bader's analysis of the density", "program": "our DFT code", "known_error": "In our tests on over 100 crystals, our DFT code's and VASP's mean charges of an element differed by 0.01 e in the median, and by about 0.3 e at most, in perchlorates, where our DFT code's match a calculation with all the electrons."}, "notes": ["A Bader charge is not an oxidation state: in a salt it's usually smaller, and in an alloy it also counts how the atoms share the space.", "Our own script averages the atoms' charges, and gives any maximum of the density on a bond between two like atoms of a non-metal or metalloid to those atoms.", "The values leave out spin–orbit coupling.", "The remaining notes are on the crystal's structure and ground state.", "Few compounds of Pa have been made, so a missing competing phase is likelier than usual.", "A partly filled 5f shell has several states in r²SCAN, and a calculation can end in one that is up to 0.1 eV per atom above the lowest, with another gap and another ranking of the magnetic orders.", "r²SCAN puts the filled 5f levels of protactinium too high and the empty ones too low, so the real gap may be much wider than r²SCAN's, as it was by 1.5 to 2 eV in our tests of three dioxides.", "With spin–orbit coupling a gap in r²SCAN+rVV10 is usually too narrow, so it needn't be nearer the real one than the gap without.", "r²SCAN+rVV10 can choose the wrong magnetic order, or give one to a crystal that really has none."], "caution": "The crystal's structure or ground state is in some doubt; see the notes after the results.", "structure": {"cell": {"a": 13.787, "b": 8.392, "c": 6.752, "beta": 95.22}, "sites": [["Cs", "4i", 0.3396, 0, 0.7258], ["Pa", "2a", 0, 0, 0], ["I", "8j", 0.0985, 0.2575, 0.7729], ["Br", "4i", 0.1578, 0, 0.2832]], "relaxed_in": "r²SCAN+rVV10", "starting_structure": "a calculated one from the Alexandria database"}, "values": {"mean_charges_e": {"Cs": 0.85, "Pa": 2.17, "I": -0.64, "Br": -0.66}, "mean_basin_volumes_Å3": {"Cs": 40.6, "Pa": 21.6, "I": 51.1, "Br": 40.8}}, "ground_state": {"method": "r²SCAN+rVV10", "program": "our DFT code", "energy_above_hull_meV_per_atom": 9, "magnetic_order": "antiferromagnetic", "kind_of_order_is_decided_in_this_method": false}, "notes_on_the_results": {"notes": ["The remaining notes are on the crystal's structure and ground state.", "The ground state's moments on protactinium are the spins alone, without the orbital moments that spin–orbit coupling brings. The real moments on protactinium, and their order, may be quite different, or they may vanish.", "The magnetic order is undecided, since the lowest states are too close to rank with confidence.", "The gap depends on the order: in r²SCAN+rVV10 and on the same k-points, another state, with a net moment of 1.0 μB per formula unit, has a gap that is 0.06 eV narrower."]}, "run_times": {"this_property": ["Our DFT code, r²SCAN+rVV10 single point with Bader charges (18 atoms, 64 k-points, spin-polarised): 2.3 min on 16 vCPUs (Intel Xeon)."]}}